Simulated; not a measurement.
{"formula": "CoSiO3", "space_group": "Pbca", "property": "magnetic ordering temperature, exchange couplings and magnons", "method": {"name": "r²SCAN+U (U = 2.3 eV on Co) fit to collinear orders' energies, with a classical Monte Carlo", "program": "The DFT code and UppASD 6.0.2", "known_error": "On oxides and fluorides with a U it was mostly too low, and came within a quarter of the measured ordering temperature for 7 of 9 in our first test but only 1 of 11 in a second, where it gave 0.1 to 2 times the measured one, and it was far too high for a ferromagnetic iodide."}, "notes": ["The couplings are from the energies of collinear orders, with the relaxed crystal held. 23 runs were made, in cells of up to 160 atoms. The k-meshes have 6 to 12 points.", "The magnons are from linear spin-wave theory without anisotropy.", "The Curie–Weiss temperature is much rougher than an ordering temperature, and can have the wrong sign where couplings compete.", "A coupling's neighbours are the number of such pairs that an atom of its first site has, on average.", "With the same couplings, quantum spins S would have mean-field and Curie–Weiss temperatures (S + 1)/S times as large as these classical ones.", "With a U the couplings and magnons may still be too strong. Classical spins order too low, which can hide that in the temperature.", "An element's sites are numbered as they come in the structure.", "The remaining notes are on the crystal's structure and ground state.", "The measured crystal that matches it was made under high pressure, and may be only metastable at normal pressure.", "In our tests on oxides, the gap in r²SCAN with a U missed measured ones by 0.5 eV on average, and was about as often too wide as too narrow.", "r²SCAN+U can choose the wrong magnetic order, or give one to a crystal that really has none."], "caution": "Some of these results are doubtful; see the notes after them.", "structure": {"cell": {"a": 5.207, "b": 18.344, "c": 8.915}, "sites": [["Co", "8c", 0.13, 0.1238, 0.1546], ["Co", "8c", 0.1393, 0.1233, 0.5122], ["Si", "8c", 0.0513, 0.728, 0.6596], ["Si", "8c", 0.2063, 0.0273, 0.8357], ["O", "8c", 0.0368, 0.684, 0.1619], ["O", "8c", 0.0555, 0.6909, 0.4971], ["O", "8c", 0.0955, 0.5525, 0.6981], ["O", "8c", 0.1758, 0.1965, 0.7304], ["O", "8c", 0.1902, 0.5679, 0.9827], ["O", "8c", 0.2071, 0.5613, 0.3401]], "relaxed_in": "r²SCAN+U (U = 2.3 eV on Co)", "starting_structure": "a measured one from the Crystallography Open Database"}, "values": {"neel_temperature_K": 26, "mean_field_temperature_K": 44, "curie_weiss_temperature_K": 29, "model_keeps_the_order": true, "magnon_bandwidth_meV": 13, "fastest_magnon_speed_km_per_s": 1.1, "slowest_magnon_speed_km_per_s": 0.69, "mean_spins_with_what_they_induce_μB": {"Co1": 3.0, "Co2": 3.0}, "chief_couplings": [{"pair": "Co1–Co2", "distance_Å": 2.96, "neighbours": 1, "spins": "parallel", "J_meV": 3.3}, {"pair": "Co1–Co2", "distance_Å": 3.04, "neighbours": 1, "spins": "parallel", "J_meV": 2.84}, {"pair": "Co1–Co2", "distance_Å": 3.19, "neighbours": 1, "spins": "parallel", "J_meV": 1.42}, {"pair": "Co1–Co2", "distance_Å": 4.81, "neighbours": 1, "spins": "opposed", "J_meV": -0.32}, {"pair": "Co1–Co2", "distance_Å": 4.86, "neighbours": 1, "spins": "opposed", "J_meV": -0.29}, {"pair": "Co1–Co2", "distance_Å": 5.6, "neighbours": 1, "spins": "opposed", "J_meV": -0.31}, {"pair": "Co1–Co1", "distance_Å": 3.11, "neighbours": 2, "spins": "parallel", "J_meV": 1.79}, {"pair": "Co1–Co1", "distance_Å": 5.48, "neighbours": 1, "spins": "opposed", "J_meV": -0.73}, {"pair": "Co2–Co2", "distance_Å": 5.33, "neighbours": 2, "spins": "opposed", "J_meV": -0.24}, {"pair": "Co2–Co2", "distance_Å": 5.89, "neighbours": 1, "spins": "opposed", "J_meV": -0.73}]}, "measured": ["Measured on CoSiO3 (phase not stated): Néel temperature -223 °C, or 50 K.", "Measured on CoSiO3 (phase not stated): Néel temperature -223 °C."], "ground_state": {"method": "r²SCAN+U", "program": "dft", "energy_above_hull_meV_per_atom": 6, "magnetic_order": "antiferromagnetic"}, "notes_on_the_results": {"notes": ["They are fitted to E = −Σ J e·e over pairs of unit vectors, so a positive J favours parallel spins. There are 16 couplings, out to 5.9 Å, which take in those of longer bonds. Of the couplings, 6 are too small to tell from none, and taken as none. The fit misses the energies by 0.12 meV per spin, where those energies span 9.3 meV per spin. So large a misfit could hide weak couplings that matter, so the results are rough.", "All of one atom's couplings add up to: Co1 +12.8, Co2 +9.69 meV. In such a sum each counts as positive where it favours this order. In the model, parallel spins lie 1.9 meV per spin above this order, with the structure held.", "In the model this order is stable against every small turn, so no spiral, canting or other order lies lower."]}, "run_times": {"this_property": ["r²SCAN+U single point, 23 runs (spin-polarised): from 32 s (80 atoms, 12 k-points) to 3.9 min (160 atoms, 8 k-points) on 16 vCPUs, summing to 30 min.", "UppASD, classical Heisenberg Monte Carlo temperature scan with the model's ground state and spin waves (16 spins and 72 couplings per cell, supercells of some thousands of spins): 29 s on 16 vCPUs (AMD EPYC).", "Together these used 8.3 vCPU-hours."]}}